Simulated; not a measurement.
{"formula": "C4H10ClNO2", "space_group": "P2_1/c", "property": "orbital make-up of the electronic states", "method": {"name": "r²SCAN+rVV10, with Löwdin's projections of the states", "program": "our DFT code", "known_error": "In our tests on 61 crystals, our DFT code and VASP agreed within 0.05 eV on a centre and 1 point on a share nine times in ten, but another choice of orbitals often changes a share by 10 to 60% of itself, and typically moves a centre by 0.1 eV, or by 0.3 for an early metal's d and 0.7 for a metal's p."}, "notes": ["Our DFT code projects the states on free atoms' orbitals, made orthogonal by Löwdin's method, and our own script averages over energy, so counts and shares are approximate.", "A shell's centre is the mean energy of the middle 80% of its filled states, over all its element's atoms, and its marks are the means around their 10% and 90% points. Its count includes its share of the bonds, so a formally empty shell has one too.", "What a shell has below the lowest energy that is counted, as in the 2s bands of N, O and F, is left out, so its count can be short.", "Energies are from the valence-band top, and states are counted down to −12 eV. A shell may have gaps between its marks, so its centre is a mean and needn't be a level. Weight in a distant band can pull a mark far out, and the centre too.", "The shares of the highest filled and the lowest empty state are means over any states that are degenerate with them. Those within 0.3 eV can differ, since a flatter band nearby can outweigh that state.", "The rest of the states lies in shells that aren't named, such as most elements' outer s, or in no orbital, as between the atoms.", "The remaining notes are on the crystal's structure and ground state.", "In a crystal of molecules, the gap in r²SCAN+rVV10 was typically 35 to 45% narrower than by G₀W₀ in our tests."], "values": {"filled_shells": {"C 2p": {"electrons_per_atom": 2.7, "centre_eV": -4.79, "lower_mark_eV": -8.2, "upper_mark_eV": -2.1}, "H 1s": {"electrons_per_atom": 0.6, "centre_eV": -5.08, "lower_mark_eV": -9.0, "upper_mark_eV": -2.2}, "O 2p": {"electrons_per_atom": 4.5, "centre_eV": -3.64, "lower_mark_eV": -7.9, "upper_mark_eV": -0.9}, "N 2p": {"electrons_per_atom": 3.8, "centre_eV": -7.07, "lower_mark_eV": -8.5, "upper_mark_eV": -4.2}, "Cl 3p": {"electrons_per_atom": 5.7, "centre_eV": -0.31, "lower_mark_eV": -0.9, "upper_mark_eV": -0.1}}, "shares_within_0.3_eV_of_the_valence_band_top_percent": {"Cl 3p": 90, "O 2p": 4, "C 2p": 3, "N 2p": 2, "H 1s": 1, "the rest": 1}, "shares_within_0.3_eV_of_the_conduction_band_bottom_percent": {"C 2p": 50, "O 2p": 32, "H 1s": 11, "the rest": 7}, "shares_of_the_highest_filled_state_percent": {"Cl 3p": 97, "N 2p": 1, "the rest": 1}, "shares_of_the_lowest_empty_state_percent": {"C 2p": 46, "O 2p": 29, "H 1s": 15, "the rest": 9}}, "structure": {"cell": {"a": 8.949, "b": 12.359, "c": 5.864, "beta": 103.98}, "sites": [["C", "4e", 0.1127, 0.1423, 0.2445], ["C", "4e", 0.1504, 0.6612, 0.2533], ["C", "4e", 0.1744, 0.5908, 0.0555], ["C", "4e", 0.2241, 0.0913, 0.1215], ["H", "4e", 0.0702, 0.5868, 0.9129], ["H", "4e", 0.1156, 0.743, 0.1945], ["H", "4e", 0.187, 0.1049, 0.9329], ["H", "4e", 0.2092, 0.5092, 0.1174], ["H", "4e", 0.2318, 0.0044, 0.1542], ["H", "4e", 0.2525, 0.6639, 0.3989], ["H", "4e", 0.2668, 0.6246, -0.0149], ["H", "4e", 0.3774, 0.2221, 0.1981], ["H", "4e", 0.4237, 0.1192, 0.3862], ["H", "4e", 0.4492, 0.1107, 0.1076], ["O", "4e", 0.0315, 0.6158, 0.3583], ["O", "4e", 0.1519, 0.1991, 0.4172], ["N", "4e", 0.3782, 0.1386, 0.2103], ["Cl", "4e", 0.4942, 0.6159, 0.74]], "relaxed_in": "r²SCAN+rVV10", "starting_structure": "a measured one from the Crystallography Open Database"}, "ground_state": {"method": "r²SCAN+rVV10", "program": "our DFT code", "energy_above_hull_meV_per_atom": 134, "magnetic_order": "none"}, "run_times": {"this_property": ["Our DFT code, r²SCAN+rVV10 single point with density of states (72 atoms, 45 k-points, 350-point k-mesh for the density of states): 3.3 min on 16 vCPUs (Intel Xeon)."]}}